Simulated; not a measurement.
{"formula": "Cu2CdGeTe2S2", "space_group": "C2", "property": "electric field gradients and quadrupole couplings", "method": {"name": "r²SCAN", "program": "dft", "known_error": "In our tests on 74 crystals, 83 quadrupole couplings of various elements lay typically 10% from the measured ones, and within 25% four times in five, though small ones can be far off."}, "notes": ["The gradients are for atoms at rest. Vzz is the tensor's principal value of largest size. A coupling is the size of eQVzz/h, for the isotope's tabulated quadrupole moment Q (Stone, IAEA, INDC(NDS)-0833, 2021).", "Spin–orbit coupling is left out, which can move the gradients at and beside Te. In our tests it moved some heavy elements' by next to nothing, and Bi's in Bi₂Se₃ by over half.", "The remaining notes are on the crystal's structure and ground state.", "The ground state's two gaps alone don't show whether spin–orbit coupling has inverted the bands.", "r²SCAN puts Cu's and Ag's filled d levels too high, so such a compound's gap is typically 0.6 to 1.1 eV too narrow, and can close."], "structure": {"cell": {"a": 12.505, "b": 5.828, "c": 5.841, "beta": 116.09}, "sites": [["Cu", "4c", 0.2503, 0, 0.3033], ["Cd", "2a", 0, 0.4786, 0], ["Ge", "2b", 0, 0.0394, 0.5], ["Te", "4c", 0.1421, 0.7792, 0.8721], ["S", "4c", 0.1306, 0.2426, 0.3985]], "relaxed_in": "r²SCAN", "starting_structure": "a calculated one from the Open Quantum Materials Database"}, "values": {"sites": {"Cu": {"Vzz_1e21_V_per_m2": -2.38, "asymmetry": 0.52, "Vzz_axis": "at 31° to its shortest bond (to S)", "isotope": "63Cu", "quadrupole_coupling_size_MHz": 12.7, "highest_NQR_line_MHz": 6.61}, "Cd": {"Vzz_1e21_V_per_m2": 3.37, "asymmetry": 0.32}, "Ge": {"Vzz_1e21_V_per_m2": -2.13, "asymmetry": 0.33, "isotope": "73Ge", "quadrupole_coupling_size_MHz": 10.1, "highest_NQR_line_MHz": 1.66}, "Te": {"Vzz_1e21_V_per_m2": 45.7, "asymmetry": 0.23}, "S": {"Vzz_1e21_V_per_m2": 11.2, "asymmetry": 0.3, "isotope": "33S", "quadrupole_coupling_size_MHz": 18.8, "highest_NQR_line_MHz": 9.56}}}, "ground_state": {"method": "r²SCAN", "program": "dft", "energy_above_hull_meV_per_atom": 41, "magnetic_order": "none"}, "notes_on_the_results": {"notes": ["By Löwdin's projections, Cu's d orbitals hold 9.81 electrons, and dxy + dx²−y² − (dxz + dyz)/2 − dz² is +0.02, with z along the axis of Vzz. These counts move charge from anions to cations, so they compare only between sites with like neighbours, and to about 0.03 electron. A positive imbalance makes Vzz more positive, but uneven p orbitals, which aren't counted, often outweigh it."]}, "run_times": {"this_property": ["r²SCAN single point with electric field gradients (8 atoms, 200 k-points): 22 s on 4 vCPUs (AMD EPYC).", "r²SCAN single point (8 atoms, 200 k-points): 32 s on 4 vCPUs (AMD EPYC).", "Together these used 3.6 vCPU-minutes."]}}